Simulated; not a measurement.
{"formula": "Ba2Cu2ZrS5", "space_group": "C2/m", "property": "lattice thermal conductivity", "of": {"temperature_K": 600}, "method": {"name": "the phonons' Boltzmann equation with three-phonon, four-phonon and isotope scattering, and wave-like tunnelling between branches, on forces from r²SCAN", "program": "The DFT code, phono3py 4.13 and FourPhonon 1.3, with our own scripts for the force constants", "known_error": "In our tests near 300 K, some in PBEsol, crystals that were too anharmonic for this method or had imaginary modes came out at 0.3 to 4 times the measured value."}, "notes": ["The crystal is taken as perfectly ordered, and any mixing of its elements on one kind of site, as in a solid solution, would usually lower the conductivity, and greatly if their masses differ widely.", "An element's sites are numbered in the order in which the structure lists them.", "Wavevectors q are in the reciprocal axes of the conventional cell.", "The remaining notes are on the crystal's structure and ground state.", "r²SCAN puts Cu's and Ag's filled d levels too high, so such a compound's gap is typically 0.6 to 1.1 eV too narrow, and can close."], "caution": "Some of these results are doubtful; see the notes after them.", "structure": {"cell": {"a": 13.687, "b": 3.954, "c": 9.175, "beta": 116}, "sites": [["Ba", "4i", 0.1784, 0, 0.701], ["Cu", "4i", 0.4496, 0, 0.7099], ["Zr", "2a", 0, 0, 0], ["S", "2d", 0, 0.5, 0.5], ["S", "4i", 0.1423, 0, 0.2995], ["S", "4i", 0.3906, 0, 0.0547]], "relaxed_in": "r²SCAN", "starting_structure": "a calculated one, made by putting other elements into a structure from the Materials Project or the Crystallography Open Database and relaxing it with the learned potential PET-OMat"}, "values": {"conductivity_W_per_m_K": null}, "ground_state": {"method": "r²SCAN", "program": "dft", "energy_above_hull_meV_per_atom": 0, "magnetic_order": "none"}, "notes_on_the_results": {"notes": ["The conductivity isn't settled, since in displacements as large as thermal motion's at 600 K the cubic forces are 31.3% of the harmonic ones, and we trust force constants of the lattice at rest only up to 30%. The fitted force constants give no imaginary phonon.", "Its phonons' widths are on average 9.7% of their frequencies, where we trust this perturbation theory only up to 8%. The solution itself came to 1.08 W/(m K), as a mean over directions. That and the figures below may be far off, and count as no values. In our tests, crystals that were too anharmonic mostly came out at 0.4 to 0.9 times their measured conductivities, but CuI at 4 times. The force constants were fitted to the forces in 142 randomly displaced supercells, with Born charges found by perturbation theory with r²SCAN.", "By direction, the solution came to 0.88 W/(m K) along a, 1.48 along b and 0.82 along c, and its principal values are 0.81, 0.96 and 1.48. The lowest lies 20° from c.", "The heat capacity is 1.82 MJ/(m³ K). In displacements as large as classical thermal motion's, the cubic forces are 31% of the harmonic ones. The strongest bonds set that figure, which says little of a loosely held atom. Over all the modes, most of which carry little heat, the phonons' widths are on average 9.7% of their frequencies. Four-phonon collisions make 21% of the scattering of those that carry the heat.", "Half of the heat is carried by phonons below 43 cm⁻¹, and nine tenths below 110, in a spectrum that reaches 335. Half is carried by free paths of over 8.3 nm, in modes that hold 0.99% of the heat capacity. Half is carried by phonons that are faster than 2.3 km/s, and half by those that live longer than 3.7 ps. These medians follow whichever modes still carry the heat, so more scattering can raise them.", "By frequency, 46% of the heat is carried below 40 cm⁻¹, and from there, in steps of 20 cm⁻¹, the shares are 16, 15, 10, 4, 2 and 2%, with 5% above 160. By branch, counted from the lowest at each wavevector, the first 6 carry 23, 20, 22, 5, 5 and 4%, and the other 24 together 21%.", "These are the 8 modes with the largest shares of the heat on this mesh of 1,050 wavevectors, each with its number of equivalent wavevectors, its frequency, speed and lifetime, and their joint share: branch 3 at q = (1/5, 0, 0), ×2, 24 cm⁻¹, 4.4 km/s, 21 ps, 3.0%; branch 3 at q = (0, 0, 1/7), ×2, 25 cm⁻¹, 4.3 km/s, 17 ps, 2.5%; branch 3 at q = (1/5, 0, −1/7), ×2, 27 cm⁻¹, 4.5 km/s, 14 ps, 2.2%; branch 3 at q = (0, 1/15, 0), ×2, 28 cm⁻¹, 4.8 km/s, 7.7 ps, 1.5%; branch 3 at q = (0, 1/15, 1/7), ×4, 35 cm⁻¹, 4.3 km/s, 6.1 ps, 1.5%; branch 3 at q = (1/5, 1/15, −1/7), ×4, 37 cm⁻¹, 4.3 km/s, 5.7 ps, 1.4%; branch 3 at q = (1/5, 1/15, 0), ×4, 38 cm⁻¹, 4.6 km/s, 4.9 ps, 1.4%; branch 2 at q = (0, 1/15, 1/7), ×4, 23 cm⁻¹, 2.8 km/s, 13 ps, 1.4%. The modes nearest Γ also stand for the longer waves that the mesh misses, so their shares, and those of the lowest frequencies, depend on the mesh. The four-phonon rates are sampled at random, so the lifetime and share of a mode that is scattered mostly that way can be far off.", "It would be 25% higher without four-phonon scattering, the same with one isotope of each element, and 1% lower by relaxation times, which treat every collision as resisting the flow. Tunnelling between modes gives 23% of it, or 0.25 W/(m K), which is left out of the shares of the heat above. Our own correction for the longest sound waves, which phono3py's mesh samples poorly, gives 10% of the conductivity. In grains of 100 nm, whose walls scatter every phonon, it is 0.95 W/(m K), or 88% as much. That includes 0.25 W/(m K) of tunnelling, which was calculated again with the walls' scattering added to the modes' widths. Of the heat in those grains, tunnelling aside, half is carried below 50 cm⁻¹ and nine tenths below 123, and the lowest three branches carry 59%. With tunnelling, the conductivity within such a grain is 0.75 W/(m K) along a, 1.35 along b and 0.70 along c. Tunnelling isn't calculated again for the mean values without four-phonon scattering and with one isotope of each element, but is held at 0.25 W/(m K).", "By the fitted force constants, the lowest optical mode at Γ is 53 cm⁻¹, moving the atoms mostly along b, with 72% of its kinetic energy on Zr and 19% on Cu; and the lowest mode of the waves that double the cell, at q = (0, 0, 1/2), is 44 cm⁻¹, moving the atoms mostly along b, with 67% of its kinetic energy on Zr and 19% on S (14% on S3). A mode can be low because its atoms are heavy, so these shares needn't show which atom is held most loosely.", "At 600 K its phonons are strongly damped. Heat then also shifts their frequencies, which is left out, and can change the value by a third or more.", "A separate calculation of its harmonic spectrum, by frozen waves, found no imaginary mode at its own wavevectors."]}, "run_times": {"this_property": ["Drawing of randomly displaced supercells: 2 s on 4 vCPUs (AMD EPYC).", "r²SCAN single point, 146 runs: from 12 s (30 atoms, 24 k-points) to 50 s (50 atoms, 28 k-points) on 16 vCPUs (AMD EPYC), summing to 52 min.", "r²SCAN DFPT permittivity and Born charges with their ground state (10 atoms, 200 k-points, further k-points of its own for the field's response): 1.8 min on 16 vCPUs (AMD EPYC).", "phono3py and FourPhonon, phonon Boltzmann transport with three-phonon scattering and randomly sampled four-phonon processes, after a fit of force constants to given forces (10 atoms, 1,050 three-phonon q-points): 5.4 min on 16 vCPUs (AMD EPYC).", "Together these used 16 vCPU-hours."]}}